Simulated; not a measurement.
{"formula": "RbLi6IrO6", "space_group": "R-3m", "property": "electric field gradients and quadrupole couplings", "method": {"name": "r²SCAN", "program": "dft", "known_error": "These runs use the DFT code's usual PAW data, as the ground state did."}, "notes": ["The gradients are for atoms at rest. Vzz is the tensor's principal value of largest size. A coupling is the size of eQVzz/h, for the isotope's tabulated quadrupole moment Q (Stone, IAEA, INDC(NDS)-0833, 2021).", "Spin–orbit coupling is left out, which can move the gradients at and beside Ir. In our tests it moved some heavy elements' by next to nothing, and Bi's in Bi₂Se₃ by over half.", "The gradient at Ir depends on how its open d shell is filled, which spin–orbit coupling, left out here, can change. In our tests on four salts of Fe with nearly degenerate d orbitals, the splittings were mostly 1.6 to 3 times too large.", "The remaining notes are on the crystal's structure and ground state.", "The magnetic orders were compared without spin–orbit coupling, which is strong on Ir, and can change which is lowest.", "r²SCAN can choose the wrong magnetic order, or give one to a crystal that really has none."], "caution": "The crystal's structure or ground state is in some doubt; see the notes after the results.", "values": {"sites": {"Rb": {"Vzz_1e21_V_per_m2": -6.52, "asymmetry": 0.29, "isotope": "87Rb", "quadrupole_coupling_size_MHz": 21.1, "highest_NQR_line_MHz": 10.7}, "Li": {"Vzz_1e21_V_per_m2": 0.193, "asymmetry": 0.34, "isotope": "7Li", "quadrupole_coupling_size_MHz": 0.187, "highest_NQR_line_MHz": 0.095}, "Ir": {"Vzz_1e21_V_per_m2": 28.8, "asymmetry": 0.0, "Vzz_axis": "towards a neighbouring O", "isotope": "191Ir", "quadrupole_coupling_size_MHz": 569, "highest_NQR_line_MHz": 285}, "O": {"Vzz_1e21_V_per_m2": 9.5, "asymmetry": 0.41, "isotope": "17O", "quadrupole_coupling_size_MHz": 5.88, "highest_NQR_line_MHz": 1.71}}}, "structure": {"cell": {"a": 8.209, "c": 7.169}, "sites": [["Rb", "3a", 0, 0, 0], ["Li", "18g", 0.3388, 0, 0.5], ["Ir", "3b", 0, 0, 0.5], ["O", "18h", 0.1176, 0.8824, 0.6545]], "relaxed_in": "r²SCAN", "starting_structure": "a calculated one, made by putting other elements into a structure from the Materials Project or the Crystallography Open Database and relaxing it with the learned potential PET-OMat"}, "ground_state": {"method": "r²SCAN", "program": "dft", "energy_above_hull_meV_per_atom": 4, "magnetic_order": "antiferromagnetic"}, "notes_on_the_results": {"notes": ["By Löwdin's projections in the DFT code, Ir's d orbitals hold 6.75 electrons, and dxy + dx²−y² − (dxz + dyz)/2 − dz² is +0.54, with z along the axis of Vzz. These counts move charge from anions to cations, so they compare only between sites with like neighbours, and to about 0.03 electron. A positive imbalance makes Vzz more positive, but uneven p orbitals, which aren't counted, often outweigh it.", "The gradient at Ir is less sure than the known error says.", "The gradients are those of the magnetic state, whose order, uneven filling of the orbitals or slight distortion can give a site a gradient or an asymmetry that the structure's symmetry forbids. Where it makes a site's atoms differ, the largest is given. Vzz runs from +6.94 to +9.50 at O. An NQR line leaves out the hyperfine field of that order, which would split it.", "The remaining notes are on the crystal's structure and ground state.", "The pattern of the opposed spins is in doubt, since the order that was lowest in rougher runs seems to lack a change of structure by which the ground state gained.", "A distortion to a lower symmetry strains the crystal by up to 1.2% and shifts atoms by up to 0.03 Å, which is averaged out in the structure that is given.", "Without a U, the gap in r²SCAN of a compound with moments on an open d shell can be several times too narrow.", "By the formula's charges, its Ir has four 5d electrons, and in an octahedron spin–orbit coupling usually leaves such an ion with no moment (J = 0). So the real crystal may well have no moments on Ir, and no order of them. In our tests K₂OsBr₆ and Ba₂YIrO₆ kept their moments even with the coupling, though both are really non-magnetic (Warzanowski et al., doi:10.1103/PhysRevB.108.125120, 2023; and Hammerath et al., arXiv:1707.06027, 2017)."]}, "run_times": {"this_property": ["r²SCAN single point with electric field gradients (28 atoms, 144 k-points, spin-polarised): 2.7 min on 4 vCPUs (Intel Xeon).", "r²SCAN single point (28 atoms, 144 k-points, spin-polarised): 25 s on 16 vCPUs (Intel Xeon).", "Together these used 18 vCPU-minutes."]}}